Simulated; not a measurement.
{"formula": "La3MgAlS7", "space_group": "P6_3", "property": "point defect", "of": {"defect": "Mg vacancy"}, "method": {"name": "r²SCAN supercell at one k-point, searched from several starting structures in PBEsol, corrected for its size, and set against HSE06's band edges", "program": "VASP 6.6.1, with our DFT code for the band edges and the permittivity, and pydefect 0.10.1 for the correction"}, "notes": ["Charges from +2 to −2 were calculated, in a supercell of 48 atoms whose images lie 10.3 Å apart. There, at one mean-value k-point, away from Γ, VASP relaxed 24 defect structures with PBEsol, and then, with r²SCAN, the best at each charge that the defect held. A relaxation stops, often at its first step in the second functional, once it is predicted to gain under 4 meV more in the first or 8 meV in the second, and that gain is counted. One that runs out of steps may have up to 50 meV left. The size correction (after Kumagai and Oba) uses a static permittivity of 15.4 to 20.0 by axis.", "At a charge of 0 or above, the vacancy's holes can bond the anions around it in many ways. So further starting structures brought those anions together, or moved one towards the empty site. The most promising new structures, if any, were also relaxed in r²SCAN, and count where it finds them clearly lower. A still lower one isn't ruled out. Much of the conduction-band bottom lies on La, whose 4f levels r²SCAN misplaces, so the defect's levels are less sure than usual.", "The remaining notes are on the crystal's structure and ground state.", "The gap in r²SCAN is typically 20 to 30% too narrow, by our tests."], "caution": "Some of these results are doubtful; see the notes after them.", "values": {"host_band_gap_eV": 3.37, "stable_charges": [2, 0, -2], "further_charges_may_be_stable": true, "transition_levels": [{"charges": "+2/0", "above_valence_band_eV": 0.53, "below_conduction_band_eV": 2.84}, {"charges": "0/-2", "above_valence_band_eV": 0.66, "below_conduction_band_eV": 2.71}], "formation_energy_with_fermi_level_at_valence_band_top_eV": {"+2": 0.59, "0": 1.65, "-2": 2.96}, "formation_energy_with_fermi_level_in_mid_gap_eV": -0.41, "growth_for_these_energies": {"favours_the_defect": "most", "chemical_potentials_from_elements_at_0_K_eV": {"Mg": -3.32}, "in_equilibrium_with": ["solid La₉Al₅S₂₁ from the Materials Project", "solid LaS₂ from the Materials Project", "solid MgAl₂S₄ from the Materials Project"]}, "opposite_growth": {"chemical_potentials_from_elements_at_0_K_eV": {"Mg": -0.93}, "in_equilibrium_with": ["elemental Al", "solid La₂S₃ from the Materials Project", "solid MgS from the Materials Project"], "adds_to_formation_energy_eV": 2.39}}, "structure": {"cell": {"a": 10.251, "c": 6.116}, "sites": [["La", "6c", 0.1396, 0.376, 0], ["Mg", "2a", 0, 0, 0.2909], ["Al", "2b", "1/3", "2/3", 0.4201], ["S", "2b", "1/3", "2/3", 0.7834], ["S", "6c", 0.0886, 0.234, 0.5473], ["S", "6c", 0.1031, 0.5833, 0.2743]], "relaxed_in": "r²SCAN", "starting_structure": "a calculated one from the Materials Project"}, "ground_state": {"method": "r²SCAN", "program": "our DFT code", "energy_above_hull_meV_per_atom": 0, "magnetic_order": "none"}, "notes_on_the_results": {"notes": ["Aligned by the mean electrostatic potential, HSE06's valence-band top lies 0.37 eV below r²SCAN's, and its conduction-band bottom 0.20 eV above r²SCAN's, whose gap is 2.80 eV with the supercell's settings. Unless it is said below, a deep level stays put while those edges move, so its depth changes by that edge's shift.", "The level (+2/0) is where those two charges cross, but the charge +1 may be stable between them, since its electron might trap itself in so polar a crystal, and no distortion that would trap it was calculated. The charge of 0 may not be stable at all, since the state at a charge of +1 may lie lower. The level (0/−2) takes more than one electron at once, but there the charge −1 lies 0.05 eV higher with its hole self-trapped (and its self-interaction taken out), so near that a negative U isn't shown.", "At a charge of −2, its 6 nearest S (at first 2.57 to 2.62 Å away) move about 0.15 Å outwards, and its 2 nearest Mg (at first 3.06 Å away) move about 0.15 Å inwards. At a charge of 0, one S atom nearby moves 1.0 Å towards the site, and then has 1 S at 2.10 Å, while one other S atom moves 0.7 Å towards the site. At a charge of +2, one S atom nearby moves 2.2 Å, into the empty site, and then has 2 S at 2.16 Å.", "The following capture's numbers are only for information, and aren't settled, since one of its two states is never stable. At a charge of −1 the defect can capture an electron from the conduction-band bottom, which frees 2.76 eV. The atoms then move, by 3.8 amu^½ Å in mass-weighted distance, and give 0.53 eV to phonons, so the emission peaks at 2.24 eV. Of that relaxation, 0.20 eV is the correction for the cell's size, mostly for the ions' polarisation beyond it. The motion and its forces are only those within the cell. By the forces that set off that motion, the phonons' mean energy is 24 meV, and so the Huang–Rhys factor is 22. That makes the band 0.26 eV wide at half its height in the cold, and 0.40 eV at 300 K. The two states' parabolas cross 2.4 eV up, which is the classical barrier to capture without light. Any error in HSE06's gap passes into these energies. This capture is at the level (−1/−2), 0.61 eV above the valence-band top and 2.76 eV below the conduction-band bottom. That isn't among the levels above, since the state at a charge of −1 misses being stable by 0.05 eV where it comes nearest. In that state the hole traps itself. 53% of its orbital is on one S, with 22% in all on three more S nearby. The first S's bond to Mg, of 2.55 Å, lengthens by 0.07 Å, and its 4 bonds to La, of 2.91 to 3.37 Å, lengthen by between 0.03 and 0.37 Å. The S moves 0.23 Å relative to those neighbours.", "These further numbers aren't settled. A state at a charge of +1 isn't counted, since this method can't put a further, loosely held hole on the same footing as the trapped first one. If it is counted, then by r²SCAN's own states, at +2, +1, 0 and −2, without the trapped one, the metastable (+2/+1) lies 1.12 eV above the valence-band top. A carrier in a wide orbital is counted from its band edge there, and moves with it from r²SCAN to HSE06. The energy of so spread a hole depends on the cell. At its one k-point, the perfect crystal's highest filled level lies 0.15 eV below the valence-band top.", "With the Fermi level at the valence-band top, Al on Mg's site and a distant vacancy of Al together cost 2.0 eV less, so there this vacancy may turn into such a pair.", "With the Fermi level at the valence-band top, the formation energy is 2.35 eV at a charge of −1. By these runs that charge is never stable.", "With the Fermi level less than 1.89 eV below the conduction-band bottom its energy is below zero, so it would form until it had pushed the Fermi level back.", "Only the nearest neighbours are listed, so longer bonds may be left out. HSE06 often makes so wide a gap too narrow, by a few tenths of an eV or, in the widest, by over 2 eV, so levels may lie further from one edge or both than is given, and one just inside the true gap may be missed. The edges' error also passes into the formation energies of charged states, and of those with a shallow or localised carrier."], "on_the_method": {"known_error": "This sort of defect wasn't checked systematically, but donors' levels deeper than 0.1 eV were 0.4 eV from measured ones on average, and anion vacancies' 0.6 eV; formation energies were 0.5 eV off for Schottky and Frenkel pairs, nearly all in halides, and a like calculation of neutral oxygen vacancies was 0.8 eV off."}}, "run_times": {"this_property": ["Our DFT code, r²SCAN single point (24 atoms, 36 k-points): 25 s on 4 vCPUs (Intel Xeon).", "Our DFT code, HSE06 single point with band energies (24 atoms, 36 k-points, bands at 1 k-point): 2.5 min on 32 vCPUs (Intel Xeon).", "Our DFT code, r²SCAN single point with band energies (24 atoms, 45 k-points, bands at 4 k-points): 27 s on 4 vCPUs (Intel Xeon).", "Our DFT code, r²SCAN DFPT Γ-point phonons, permittivity and Born charges with their ground state (24 atoms, 36 k-points, further k-points of its own for the field's response): 2.2 min on 16 vCPUs (AMD EPYC).", "pydefect, finite-size charge corrections, 25 runs: 1 to 5 s each on 4 vCPUs, summing to 54 s.", "Its runs, timed or not, include those on the perfect crystal, and any on an element, but not those behind its hull of competing phases."]}}